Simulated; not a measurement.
{"formula": "AgCoO2", "space_group": "P6_3/mmc", "property": "dielectric response", "method": {"name": "r²SCAN+U (U = 2.3 eV on Co) perturbation theory, at 0 K", "program": "dft", "known_error": "In our tests against measurements, in r²SCAN without a U, electronic permittivities over 5, in transition metals' compounds, were typically 16% too high (12 crystals), and static ones under 20 in those compounds were 13% off (10, mostly measured at room temperature)."}, "notes": ["The indices and the reflectance, at normal incidence, hold well below the gap and above the vibrations, and the polarisability is by Clausius and Mossotti's relation. A single permittivity is a mean over directions, and the single index and the reflectance follow from the mean electronic permittivity. The principal indices are listed lowest first, and the birefringence is their spread.", "Tensors have x along a and y in the plane of a and b, and a Born tensor is that of the atom at its site's listed position, with a row for each direction of the field. An element's sites are numbered in the structure's order.", "The listed frequencies are harmonic, at Γ and transverse, with each degenerate set given once. Stability away from Γ wasn't calculated.", "The remaining notes are on the crystal's structure and ground state.", "r²SCAN+U puts Cu's and Ag's filled d levels too high, so such a compound's gap is typically 0.8 to 1.5 eV too narrow, and can close."], "caution": "Some of these results are doubtful; see the notes after them.", "values": {"static_permittivity": 10.7, "electronic_permittivity": 8.45, "ionic_permittivity": 2.24, "refractive_index": 2.91, "principal_refractive_indices": [2.784, 2.967, 2.967], "birefringence": 0.184, "reflectance_below_the_gap": 0.238, "electronic_polarisability_Å3_per_formula_unit": 7.42, "static_permittivity_tensor": [[11.6, 0, 0], [0, 11.6, 0], [0, 0, 8.84]], "electronic_permittivity_tensor": [[8.8, 0, 0], [0, 8.8, 0], [0, 0, 7.75]], "born_charges_e": [{"site": "Ag1", "mean": 1.18, "tensor": [[0.77, 0, 0], [0, 0.77, 0], [0, 0, 2.01]]}, {"site": "Ag2", "mean": 1.18, "tensor": [[0.76, 0, 0], [0, 0.76, 0], [0, 0, 2.0]]}, {"site": "Co", "mean": 2.28, "tensor": [[3.04, 0, 0], [0, 3.04, 0], [0, 0, 0.77]]}, {"site": "O1", "mean": -1.73, "tensor": [[-1.9, 0, 0], [0, -1.9, 0], [0, 0, -1.39]]}, {"site": "O2", "mean": -1.73, "tensor": [[-1.9, 0, 0], [0, -1.9, 0], [0, 0, -1.38]]}], "infrared_active_frequencies_cm-1": [61, 89, 188, 299, 515, 593, 685, 690], "permittivity_that_each_adds": [0.0, 0.58, 0.0, 0.17, 0.0, 1.3, 0.2, 0.0], "other_optical_frequencies_cm-1": [22, 22, 39, 78, 79, 105, 105, 219, 279, 279, 506, 510, 510, 585, 589, 590, 659, 668, 668, 686, 705, 705], "highest_polar_longitudinal_frequency_cm-1": 711}, "structure": {"cell": {"a": 2.867, "c": 24.508}, "sites": [["Ag", "2a", 0, 0, 0], ["Ag", "2c", "1/3", "2/3", 0.25], ["Co", "4f", "1/3", "2/3", 0.625], ["O", "4e", 0, 0, 0.0858], ["O", "4f", "1/3", "2/3", 0.1642]], "relaxed_in": "r²SCAN+U (U = 2.3 eV on Co)", "starting_structure": "a calculated one from the Materials Project"}, "ground_state": {"method": "r²SCAN+U", "program": "dft", "energy_above_hull_meV_per_atom": 0, "magnetic_order": "none"}, "notes_on_the_results": {"notes": ["The k-mesh may be coarse for the vibrations. It wasn't refined further, since a small error in their forces would change the static permittivity by under 4%.", "Of the 2.24 that the ions add to the mean permittivity, 1.30 comes from the vibration at 593 cm⁻¹ (kinetic energy 68% O and 32% Co), 0.58 from that at 89 cm⁻¹ (46% Ag, 38% Co and 16% O) and 0.20 from that at 685 cm⁻¹ (76% O and 23% Co). The polar vibrations' mean frequency, weighted by what each adds and taken over inverse squares, is 169 cm⁻¹.", "The lowest optical vibration's kinetic energy is 43% Ag, 37% Co and 20% O, and the highest one's 80% O and 18% Co.", "The structure's symmetry forbids piezoelectricity."]}, "run_times": {"this_property": ["r²SCAN+U DFPT Γ-point phonons, permittivity and Born charges with their ground state (16 atoms, 200 k-points, further k-points of its own for the field's response): 10 min on 4 vCPUs (Intel Xeon Platinum 8375C)."]}}